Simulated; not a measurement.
{"formula": "S2ICl", "space_group": "P-1", "property": "effective masses", "method": {"name": "r²SCAN+rVV10 without spin–orbit coupling or phonons, as the bare bands' conductivity masses, averaged over each edge's carriers at 300 K", "program": "The DFT code and BoltzTraP2 26.3.1", "known_error": "In our tests against HSE06 with spin–orbit coupling, r²SCAN's mean masses were 8% off for the electrons of 12 semiconductors and 13% off for the holes of nine, which were mostly too light."}, "notes": ["A carrier's mass is the harmonic mean over directions.", "The distance to the next band is the least at one k-point, among the states within 0.1 eV of the edge.", "Coordinates of k are in the reciprocal axes of the conventional cell.", "The remaining notes are on the crystal's structure and ground state.", "The gap of a halide in r²SCAN+rVV10 is typically 25 to 35% too narrow, by our tests."], "caution": "The crystal's structure or ground state is in some doubt; see the notes after the results.", "structure": {"cell": {"a": 3.959, "b": 7.093, "c": 9.569, "alpha": 106.34, "beta": 103.57, "gamma": 93.44}, "sites": [["S", "2i", 0.222, 0.3057, 0.4865], ["S", "2i", 0.1605, 0.4546, 0.3494], ["I", "1a", 0, 0, 0], ["I", "1e", 0.5, 0.5, 0], ["Cl", "2i", 0.1396, 0.1744, 0.8146]], "relaxed_in": "r²SCAN+rVV10", "starting_structure": "a calculated one from the Alexandria database"}, "values": {"electron_mass_mₑ": 2.2, "electron_masses_by_direction_mₑ": {"at 12° from [110]": 1.1, "at 15° from the normal to the ab plane": 2.4, "at 23° from a": 11}, "electron_density_of_states_mass_mₑ": 3.8, "effective_density_of_conduction_states_at_300_K_per_cm3": 1.9e+20, "conduction_bottom_at": "near k = (−0.17, 0.25, 0.32)", "distance_to_the_next_conduction_band_eV": 0.47, "hole_mass_mₑ": 1.7, "hole_masses_by_direction_mₑ": {"at 3° from a": 0.99, "at 22° from the normal to the ac plane": 1.9, "at 11° from [1−11]": 4.4}, "hole_density_of_states_mass_mₑ": 2.9, "effective_density_of_valence_states_at_300_K_per_cm3": 1.2e+20, "valence_top_at": "Γ", "distance_to_the_next_valence_band_eV": 0.01}, "ground_state": {"method": "r²SCAN+rVV10", "program": "dft", "energy_above_hull_meV_per_atom": 78, "magnetic_order": "none"}, "notes_on_the_results": {"notes": ["The remaining notes are on the crystal's structure and ground state.", "Started from a learned potential's guess instead, DFT relaxes the crystal into another form, with space group P-1 and 30.55 Å³ per atom, which is 10 meV per atom lower, and which the energy above the hull doesn't count."]}, "run_times": {"this_property": ["r²SCAN+rVV10 single point with band energies, 5 runs (8 atoms, 48 k-points): from 5 s (bands at 269 k-points) to 14 s (bands at 320 k-points) on 16 vCPUs, summing to 46 s.", "r²SCAN+rVV10 single point with band energies (8 atoms, 48 k-points, bands at 1 k-point): 10 s on 4 vCPUs (Intel Xeon).", "BoltzTraP2, band interpolation and Boltzmann transport (8 atoms, 5 bands, 631 irreducible k-points): 11 s on 4 vCPUs (AMD EPYC).", "Together these used 14 vCPU-minutes."]}}